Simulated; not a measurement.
{"formula": "CaTa2F11", "space_group": "Ibam", "property": "electric field gradients and quadrupole couplings", "method": {"name": "r²SCAN", "program": "dft", "known_error": "In our tests on 74 crystals, none a known magnet or with a U, 83 quadrupole couplings lay typically 10% from the measured ones, but small ones can be far off, and in four salts with nearly degenerate d orbitals Fe's Mössbauer splittings were mostly 1.6 to 3 times too large."}, "notes": ["The gradients are for atoms at rest. Vzz is the tensor's principal value of largest size. A coupling is the size of eQVzz/h, for the isotope's tabulated quadrupole moment Q (Stone, IAEA, INDC(NDS)-0833, 2021). A site's number counts its element's sites in the structure's order.", "Spin–orbit coupling is left out, which can move the gradients at and beside Ta. In our tests it moved some heavy elements' by next to nothing, and Bi's in Bi₂Se₃ by over half.", "The gradients are those of the magnetic state, whose order, uneven filling of the orbitals or slight distortion can give a site a gradient or an asymmetry that the structure's symmetry forbids. Where it makes a site's atoms differ, the largest is given. An NQR line leaves out the hyperfine field of that order, which would split it.", "The remaining notes are on the crystal's structure and ground state.", "Without a U, r²SCAN can turn an insulating oxide or halide with moments into a metal.", "r²SCAN can give a metal moments that are too large, or that the real one lacks, and can choose the wrong order."], "caution": "Some of these results are doubtful; see the notes after them.", "structure": {"cell": {"a": 7.634, "b": 9.83, "c": 10.589}, "sites": [["Ca", "4a", 0, 0, 0.25], ["Ta", "8j", 0.135, 0.3192, 0], ["F", "4d", 0.5, 0, 0], ["F", "8j", 0.133, 0.7166, 0], ["F", "16k", 0.098, 0.1866, 0.1338], ["F", "16k", 0.2403, 0.0753, 0.3731]], "relaxed_in": "r²SCAN", "starting_structure": "a guess, made by putting other elements into a known structure and scaling its cell"}, "values": {"sites": {"Ca": {"Vzz_1e21_V_per_m2": 1.39, "asymmetry": 0.74, "Vzz_axis": "along c", "isotope": "43Ca", "quadrupole_coupling_size_MHz": 1.37, "highest_NQR_line_MHz": 0.276}, "Ta": {"Vzz_1e21_V_per_m2": 20.0, "asymmetry": 0.59, "isotope": "181Ta", "quadrupole_coupling_size_MHz": 1531, "highest_NQR_line_MHz": 316}, "F1": {"Vzz_1e21_V_per_m2": 14.3, "asymmetry": 0.34}, "F2": {"Vzz_1e21_V_per_m2": 14.3, "asymmetry": 0.03}, "F3": {"Vzz_1e21_V_per_m2": 8.07, "asymmetry": 0.61}, "F4": {"Vzz_1e21_V_per_m2": 7.88, "asymmetry": 0.4}}}, "ground_state": {"method": "r²SCAN", "program": "dft", "energy_above_hull_meV_per_atom": 47, "magnetic_order": "ferromagnetic", "kind_of_order_is_decided_in_this_method": false}, "notes_on_the_results": {"notes": ["At Ta, F1, F2, F3 and F4, a coarser mesh of k-points may change the gradient by up to a quarter, or by 0.04 × 10²¹ V/m² where it is small.", "The remaining notes are on the crystal's structure and ground state.", "The magnetic order is undecided, since the lowest states are too close to rank with confidence."]}, "run_times": {"this_property": ["r²SCAN single point with electric field gradients, 2 runs (28 atoms, spin-polarised): 37 s (144 k-points) and 48 s (288 k-points) on 16 vCPUs (AMD EPYC)."]}}